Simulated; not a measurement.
{"property": "adsorption energy", "adsorbate": "SiMe3(OH)", "adsorbate_name": "hydroxytrimethylsilane", "adsorbate_formula": "C3H10OSi", "surface": "bare RuAl(110)", "series": ["Adsorption of trimethylsilyl compounds, Me3SiX, on bare RuAl(110), changing the group X", "Adsorption of SiMe3(OH) on bare silicides and aluminides, changing the compound"], "definition": "The energy of the slab with one adsorbate, less those of the relaxed clean slab and the free adsorbate, so that a negative one means binding. It has no zero-point, thermal or spin–orbit term.", "method": "Plane-wave PAW DFT, with a dipole correction and Gaussian smearing of 0.2 eV, extrapolated to none. r²SCAN+rVV10 relaxed the slabs at a cutoff of 570 eV with a shifted 2×2 mesh, and their energies are single points with a Γ-centred 3×3 mesh. rev-vdW-DF2 and vdW-DF2 each relaxed the lowest structure and its references again, with no search of its own (so a looser form may be lower in it) and with the slab scaled to its own lattice, at 510 eV (570 for vdW-DF2). The free adsorbate is in a box, at Γ with 0.01 eV of smearing, relaxed from a conformer that the learned potential OrbMol chose. The DFT code's cutoffs are the middle of a smooth edge, and its single points have its search for lower electronic states. The slab's runs have no spin, though r²SCAN+rVV10 would lower the clean one's free energy at this smearing by 0.04 eV by making it magnetic, which is probably an artefact.", "slab": "The slab was cut from the bulk crystal, with 4 atomic layers. The lowest 2 are held at the bulk's places. Its cell has 32 Ru and 32 Al, and one adsorbate on one side, which is 1.00 per nm².", "search": "The learned potential PET-MAD with D3 and another learned potential proposed poses from 240 starts and 48 further moves. DFT took a few steps in 10 trials, and went on to relax 4. The search was for the whole molecule, and didn't look for its reactions, whose products may lie much lower. Starts were put in contact, so a barrier may lie between the gas and a structure here.", "known_errors": "Against 16 measured energies of NH₃ and small organic molecules on Cu, Ag, Au and Pt, r²SCAN+rVV10 failed our check. It missed them by 0.22 eV on average (31% of their mean), always binding too strongly, and changes between like cases by 0.22 eV (42%). The other methods' errors in the energies were 11% in rev-vdW-DF2, 34% in vdW-DF2 and 55% in RPBE (4 cases). None of those adsorbates had Si. Against the RPA on its own structures, on Cu, Ru, Mo and TiN, r²SCAN+rVV10 bound molecules more strongly by 0.42 eV on average (44%, in 38 cases), and atoms and radicals by 0.45 eV (12%, in 17). rev-vdW-DF2 did so by 21% and 13%. In 70 random cases, two searches that were at least as thorough as this one differed by over 0.05 eV in five (by up to 1.2 eV, or about 50%), and in a sixth only one of them found a minimum with the molecule whole. So a lower structure is missed in a few per cent or more. In 25 cases, 1.3 to 2 times the area moved the energy by 0.02 eV on average (1%), and 0.19 at most. On ten metallic faces two more held layers moved CO's and O's energies by 0.06 eV on average (2%), and by 0.13 at most.", "adsorption_energy_eV": {"r²SCAN+rVV10": -1.04, "rev-vdW-DF2": -0.89, "vdW-DF2": -0.66}, "agreement": "The 3 functionals agree on the sign. They span 0.38 eV, or 37% of r²SCAN+rVV10's value.", "log10_of_the_desorption_rate_per_s": {"about": "Only an estimate, which takes the binding energy for the barrier. Its prefactor of 1e16 per second is assumed, and could be off by two or three powers of ten. Each 0.1 eV of error in the energy is about another, and r²SCAN+rVV10 mostly binds too strongly, so the true rate is probably higher, and may lie outside the range. A reaction may come first.", "150 °C": {"r²SCAN+rVV10": 4, "range_over_the_functionals": [4, 8]}, "300 °C": {"r²SCAN+rVV10": 7, "range_over_the_functionals": [7, 10]}}, "in_r²SCAN+rVV10": {"geometry": {"about": "A bond here is a distance within 0.4 Å of the sum of two covalent radii, or 0.3 Å with H.", "binding": "Its O is bonded to 1 Ru of the surface.", "bonds_to_the_surface": {"adsorbate O (which had bonds to 1 H and 1 Si) to surface Ru": {"ang": [2.27], "bond_index_ICOBI": [0.19]}}, "height_of_its_lowest_O_over_the_outermost_Al_and_Ru_ang": 2.37, "its_most_changed_bonds_free_and_adsorbed_ang": {"Si–O": [[1.657, 1.69]], "C–H": [[1.092, 1.112], [1.092, 1.094], [1.092, 1.094], [1.092, 1.091]]}, "angles_free_and_adsorbed_deg": {"at its bonded O": [[117.7], [117.5]]}, "largest_move_in_the_slab_but_for_H_ang": {"Ru": 0.1}, "shortest_distance_to_its_periodic_images_ang": 5.59}, "parts_of_the_energy_eV": {"straining_the_slab": 0.05, "straining_the_adsorbate": 0.05, "between_its_periodic_images_without_the_slab": 0.0, "joining_the_two_in_those_shapes": -1.14}, "rVV10's_term_within_the_whole_eV": -0.4, "bader_charges_e": {"net_on_the_adsorbate's_atoms": 0.0, "at_its_closest_bonds_before_and_after": {"adsorbate O (which had bonds to 1 H and 1 Si)": [-1.43, -1.42], "surface Ru": [-1.84, -1.59]}}, "dipole_of_the_free_adsorbate_debye": 1.27, "work_function_clean_and_covered_eV": [4.82, 3.74], "d_band_centre_of_the_clean_site_from_the_fermi_level_eV": {"Ru": -0.92}, "other_relaxed_structures": [{"binding": "Its O is bonded to 1 Al of the surface.", "closest_bonds": ["adsorbate O (which had bonds to 1 H and 1 Si) to surface Al, 2.04 Å"], "energy_from_the_same_zero_eV": -0.86}], "structure": {"about": "In Å, from the slab's nearest atom, with z along the outward normal.", "cell_ang": [[11.907, 0.0, 0.0], [-5.954, 8.42, 0.0], [0.0, 0.0, 27.0]], "adsorbate": ["Si -2.02 -0.45 3.58", "C -0.33 0.16 3.11", "H 0.41 -0.09 3.87", "H -0.32 1.25 2.97", "H 0.03 -0.32 2.18", "C -2.08 -2.30 3.74", "H -3.10 -2.66 3.88", "H -1.49 -2.63 4.60", "H -1.68 -2.81 2.85", "C -2.64 0.36 5.13", "H -2.01 0.11 5.99", "H -2.64 1.45 5.03", "H -3.65 0.05 5.37", "O -3.05 0.05 2.34", "H -4.00 0.03 2.52"], "nearest_atoms_of_the_slab": ["Ru 0.00 0.00 0.00", "Ru -2.99 0.00 0.08", "Al -1.50 -2.11 -0.07", "Al 1.48 -2.10 -0.03", "Ru -6.00 0.01 -0.04", "Al -4.49 2.11 -0.04", "Al -1.50 2.12 -0.06", "Al -4.50 -2.09 -0.05", "Ru -3.00 -4.20 -0.03", "Al 1.47 2.11 -0.04", "Ru -0.02 -4.20 -0.03", "Ru 2.97 0.01 -0.02"]}}, "as_the_other_functionals_relaxed_it": {"rev-vdW-DF2": {"lattice_longer_by_percent": 0.5, "bond_from_its_O_to_Ru_ang": 2.28}, "vdW-DF2": {"lattice_longer_by_percent": 2.7, "bond_from_its_O_to_Ru_ang": 2.44}}, "orbital_levels_from_the_vacuum_eV": {"about": "An empty level within 1.2 eV of the vacuum is left out.", "r²SCAN+rVV10": {"free_adsorbate": {"highest_filled": -6.87}}}, "runs_below": "They are those on the slab with its adsorbate, and any that ran out of memory. The references' had like inputs, and are left out with their warnings. The first steps were stopped after six on purpose, which the DFT code can call a failure.", "run_times": ["relaxations with a learned potential, and not DFT (79 atoms): 29 s on one shared H100.", "search for poses with the learned potential PET-MAD-S 1.6.0 and D3 (79 atoms): 990 s on 16 vCPUs (AMD EPYC).", "r²SCAN+rVV10 first steps from several poses in the DFT code, 3 runs (79 atoms): 294 to 479 s each on 8 vCPUs (AMD EPYC).", "r²SCAN+rVV10 relaxation, 4 runs (79 atoms): 52 to 344 s each on 8 vCPUs (AMD EPYC).", "r²SCAN+rVV10 single point, 2 runs (79 atoms): 461 to 651 s each on 8 vCPUs (Intel Xeon).", "rev-vdW-DF2 relaxation (79 atoms): 179 s on 8 vCPUs (AMD EPYC).", "rev-vdW-DF2 single point (79 atoms): 94 s on 8 vCPUs (Intel Xeon).", "vdW-DF2 relaxation (79 atoms): 411 s on 8 vCPUs (AMD EPYC).", "vdW-DF2 single point (79 atoms): 120 s on 8 vCPUs (AMD EPYC)."]}